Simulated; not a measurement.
{"formula": "Cu3AuS2", "space_group": "R-3m", "property": "orbital make-up of the electronic states", "method": {"name": "r²SCAN, with Löwdin's projections of the states", "program": "our DFT code", "known_error": "In our tests on 61 crystals, our DFT code and VASP agreed within 0.05 eV on a centre and 1 point on a share nine times in ten, but another choice of orbitals often changes a share by 10 to 60% of itself, and typically moves a centre by 0.1 eV, or by 0.3 for an early metal's d and 0.7 for a metal's p."}, "notes": ["Our DFT code projects the states on free atoms' orbitals, made orthogonal by Löwdin's method, and our own script averages over energy, so counts and shares are approximate.", "A shell's centre is the mean energy of the middle 80% of its filled states, over all its element's atoms, and its marks are the means around their 10% and 90% points. Its count includes its share of the bonds, so a formally empty shell has one too.", "Energies are from the valence-band top, and states are counted down to −12 eV, or −17 for S 3p. A shell may have gaps between its marks, so its centre is a mean and needn't be a level. Weight in a distant band can pull a mark far out, and the centre too.", "The shares of the highest filled and the lowest empty state are means over any states that are degenerate with them. Those within 0.3 eV can differ, since a flatter band nearby can outweigh that state.", "These states are calculated without spin–orbit coupling, which would split Au 5d.", "The remaining notes are on the crystal's structure and ground state.", "r²SCAN puts Cu's and Ag's filled d levels too high, so such a compound's gap is typically 0.6 to 1.1 eV too narrow, and can close.", "With spin–orbit coupling a gap in r²SCAN is usually too narrow, so it needn't be nearer the real one than the gap without."], "caution": "Some of these results are doubtful; see the notes after them.", "structure": {"cell": {"a": 6.947, "c": 8.984}, "sites": [["Cu", "9d", 0.5, 0, 0.5], ["Au", "3b", 0, 0, 0.5], ["S", "6c", 0, 0, 0.244]], "relaxed_in": "r²SCAN", "starting_structure": "a calculated one from the Alexandria database"}, "values": {"filled_shells": {"Cu 3d": {"electrons_per_atom": 9.7, "centre_eV": -1.49, "lower_mark_eV": -2.9, "upper_mark_eV": -0.7}, "Au 5d": {"electrons_per_atom": 9.6, "centre_eV": -3.1, "lower_mark_eV": -5.3, "upper_mark_eV": -1.9}, "S 3p": {"electrons_per_atom": 4.9, "centre_eV": -4.05, "lower_mark_eV": -6.1, "upper_mark_eV": -0.7}}, "shares_within_0.3_eV_of_the_valence_band_top_percent": {"Cu 3d": 55, "S 3p": 20, "Au 5d": 7, "the rest": 18}, "shares_within_0.3_eV_of_the_conduction_band_bottom_percent": {"Cu 3d": 3, "S 3p": 1, "the rest": 96}, "shares_of_the_highest_filled_state_percent": {"Cu 3d": 56, "S 3p": 19, "Au 5d": 6, "the rest": 19}, "shares_of_the_lowest_empty_state_percent": {"the rest": 100}}, "ground_state": {"method": "r²SCAN", "program": "our DFT code", "energy_above_hull_meV_per_atom": 99, "magnetic_order": "none"}, "notes_on_the_results": {"notes": ["The rest of the states lies in shells that aren't named, such as most elements' outer s, or in no orbital, as between the atoms. At the conduction-band bottom it is so large that the named shells are a poor description. Most metals' empty p shells aren't projected on, so their neighbours' counts and shares take in part of that weight.", "The remaining notes are on the crystal's structure and ground state.", "Another structure of this formula, one built by analogy in space group R32, lies 33 meV per atom below the crystal."]}, "run_times": {"this_property": ["Our DFT code, r²SCAN single point with density of states (6 atoms, 5×5×5 k-mesh, 11×11×11 k-mesh for the density of states): 18 s on 4 vCPUs (AMD EPYC)."]}}